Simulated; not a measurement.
{"reaction": "InHI2 → InI2 + H", "what": "Loss of H from hydridodiiodoindium as a radical, in the gas", "about": "Each species is calculated as one uncharged molecule in vacuum, in its lowest form found, whatever its form in a real solid, liquid or vapour. Molecules are chosen to fill series, and some have never been made.", "series": ["Loss of H from MHI2 as a radical, in the gas", "Loss of H from InHZ2 as a radical, in the gas", "Loss of H from InHₙI₃₋ₙ as a radical, in the gas"], "method": {"program": "The DFT code, in Gaussian basis sets, with all electrons and scalar relativity (X2C).", "structures": "Shapes, conformers and spins were searched with the learned potential OrbMol-v2. The lowest few of each spin were then relaxed in PBE0-D3(BJ), which also gave the harmonic vibrations. That used x2c-TZVPPall on C and H, and the energies' basis on other atoms.", "energies": "Single points on those structures, each with a search for lower electronic states, in x2c-TZVPPall (quadruple zeta from K on) with added diffuse functions, and with no counterpoise correction. Open shells are unrestricted, and so is a singlet where that lowers it. Each species has the spin that is lowest in ωB97M-V, which is the main method. ωB97M(2) is a double hybrid.", "CCSD(T)": "On restricted Hartree–Fock orbitals, in x2c-TZVPPall, plus MP2's change on going to x2c-QZVPPall with added diffuse functions. Hf to Hg instead have cc-pwCVTZ-PP and cc-pwCVQZ-PP, with core potentials. The valence is correlated, with any shells just under it, and the rest is frozen. It isn't extrapolated to a complete basis.", "thermal_terms": "An ideal gas at 1 bar, of rigid rotors with PBE0-D3(BJ)'s unscaled harmonic vibrations. The entropy of modes under about 100 cm⁻¹ is damped by Grimme's formula. Only one conformer counts, so entropies and free energies of floppy molecules are rough. All the methods share these terms, and the spin–orbit shift.", "charges_and_bond_orders": "Intrinsic charges and spin populations come from the DFT code's own form of intrinsic atomic orbitals, and bond orders are Wiberg–Mayer indices in similar orbitals.", "spin_orbit_coupling": "Its shift is that of self-consistent two-component PBE0, in a triple-zeta basis with spin–orbit core potentials on heavy atoms. A light degenerate radical has its first-order lowering instead, and a free F, Cl or Br atom has its hydride's shift plus that lowering (an atom's from the DFT code's built-in PBE atom)."}, "check_against_measurements": "This reaction counts as unchecked, as the check had too few cases like it. On 36 measured main-group bond enthalpies (nearly all to H, halogens or alkyls, and none of them to Ga or In), ωB97M-V is off by a mean of 10 kJ/mol (3.1%), and passes the marks that were set beforehand.", "check_of_the_search": "Of 139 random reactions that were searched again, with 2.5 times the effort and other random starts, 0 of 263 species and 2 of 32 saddles came out over 4 kJ/mol lower. The largest fall in a barrier was 41 kJ/mol (13%). The reaction enthalpies moved by a mean of 0.1 kJ/mol (0.04%). That leaves out 1 whose repeat hadn't ended.", "products_less_reactants": {"enthalpy_at_298_K_kJ_per_mol": {"ωB97M-V": 270.3, "PBE0-D3(BJ)": 251.7, "r²SCAN-D4": 253.3, "ωB97M(2)": 269.4, "CCSD(T)": 266.4}, "agreement": "The 5 values agree on its sign. They span 19 kJ/mol, or 7% of ωB97M-V's.", "its_parts_kJ_per_mol": {"ωB97M-V electronic energy": 284.0, "spin–orbit shift": -2.2, "PBE0-D3(BJ) zero-point energy": -16.4, "heating to 298 K": 4.9}, "PBE0-D3(BJ)_entropy_at_298_K_J_per_mol_K": 115, "ωB97M-V_Gibbs_energy_at_1_bar_kJ_per_mol": {"298 K": 236, "500 K": 212, "700 K": 189}, "D3(BJ)_dispersion's_part_of_PBE0's_value_kJ_per_mol": 1.3}, "the_broken_bond_in_PBE0-D3(BJ)": {"ligand": "H", "distances_Å": {"In–H": 1.706}, "bond_order": 0.88, "relaxed_force_constant_N_per_m": 202, "ligand's_intrinsic_charge_e": -0.15, "ligand's_Bader_charge_e": -0.28, "electronic_energy_to_part_the_unrelaxed_fragments_kJ_per_mol": 268, "their_relaxation_afterwards_kJ_per_mol": {"the rest": -4, "the ligand": 0}}, "ceilings_on_the_rate": {"method": "A rough ceiling, as no path was searched: the equilibrium constant, times the rate at which the two products would rejoin if every collision of hard spheres 5 Å across did so, and at most kT/h. A barrier to rejoining, a change of spin or the need to line up makes the real rate lower, perhaps by powers of ten. It's the forward rate alone, in the high-pressure limit, so a small molecule at a reactor's pressure can be far slower, and a surface far faster. The rates aren't checked against measurements, and an error of 10 kJ/mol changes one 8-fold at 300 °C. The methods share their entropies, whose error can be tenfold too, and isn't in the spread.", "200 °C": {"log10_of_the_rate_per_s": {"ωB97M-V": -13.2, "PBE0-D3(BJ)": -11.2, "r²SCAN-D4": -11.3, "ωB97M(2)": -13.1, "CCSD(T)": -12.8}, "spread_across_methods_in_powers_of_ten": 2.1, "in_ωB97M-V": {"set_by": "the products' parting", "ΔH_kJ_per_mol": 271, "log10_of_the_prefactor_of_exp(−ΔH/RT)_per_s": 16.8}}, "300 °C": {"log10_of_the_rate_per_s": {"ωB97M-V": -8.0, "PBE0-D3(BJ)": -6.3, "r²SCAN-D4": -6.5, "ωB97M(2)": -7.9, "CCSD(T)": -7.7}, "spread_across_methods_in_powers_of_ten": 1.7, "in_ωB97M-V": {"set_by": "the products' parting", "ΔH_kJ_per_mol": 272, "log10_of_the_prefactor_of_exp(−ΔH/RT)_per_s": 16.8}}, "400 °C": {"log10_of_the_rate_per_s": {"ωB97M-V": -4.4, "PBE0-D3(BJ)": -2.9, "r²SCAN-D4": -3.1, "ωB97M(2)": -4.3, "CCSD(T)": -4.1}, "spread_across_methods_in_powers_of_ten": 1.4, "in_ωB97M-V": {"set_by": "the products' parting", "ΔH_kJ_per_mol": 272, "log10_of_the_prefactor_of_exp(−ΔH/RT)_per_s": 16.7}}}, "species": [{"species": "InHI2", "name": "hydridodiiodoindium", "formula": "HI2In", "spin": "singlet", "starts_relaxed": {"by the learned potential": 16, "by DFT, until clearly higher": 3}, "in_PBE0-D3(BJ)": {"bonds_to_the_centre": [{"ligand": "H", "count": 1, "distances_Å": {"In–H": 1.706}, "bond_order": 0.88, "relaxed_force_constant_N_per_m": 202, "ligand's_intrinsic_charge_e": -0.15}, {"ligand": "I", "count": 2, "distances_Å": {"In–I": 2.649}, "bond_order": 1.07, "relaxed_force_constant_N_per_m": 150, "ligand's_intrinsic_charge_e": -0.2}], "angles_degrees": {"H–In–I": [123], "I–In–I": [115]}, "centre's_charge_e": {"intrinsic": 0.55, "Bader": 1.14}, "dipole_moment_D": 1.57, "highest_filled_level_eV": -7.65, "orbital_gap_eV": 5.49, "zero_point_energy_kJ_per_mol": 18.8, "entropy_at_298_K_J_per_mol_K": 347, "strongest_harmonic_infrared_bands_[cm⁻¹,km/mol]": [[189, 6], [219, 51], [350, 25], [465, 144], [1860, 136]], "atoms_Å": "In 0.000 0.000 0.000; H -1.140 -0.723 -1.044; I 2.569 -0.646 -0.012; I -0.660 1.862 1.765"}}, {"species": "InI2", "name": "indium diiodide", "formula": "I2In", "spin": "doublet", "⟨S²⟩_in_ωB97M-V": 0.759, "starts_relaxed": {"by the learned potential": 8, "by DFT, until clearly higher": 3}, "in_PBE0-D3(BJ)": {"bonds_to_the_centre": [{"ligand": "I", "count": 2, "distances_Å": {"In–I": 2.712}, "bond_order": 1.08, "relaxed_force_constant_N_per_m": 114, "ligand's_intrinsic_charge_e": -0.18}], "angles_degrees": {"I–In–I": [122]}, "centre's_charge_e": {"intrinsic": 0.37, "Bader": 0.81}, "centre's_intrinsic_spin_population": 0.55, "dipole_moment_D": 1.86, "highest_filled_level_eV": -6.52, "orbital_gap_eV": 2.24, "zero_point_energy_kJ_per_mol": 2.4, "entropy_at_298_K_J_per_mol_K": 348, "strongest_harmonic_infrared_bands_[cm⁻¹,km/mol]": [[156, 5], [202, 38]], "atoms_Å": "In 0.000 0.000 0.000; I -2.537 -0.614 0.738; I 1.446 -1.608 -1.638"}}, {"species": "H", "name": "hydrogen atom", "formula": "H", "smiles": "[H]", "spin": "doublet", "⟨S²⟩_in_ωB97M-V": 0.75}], "run_times": ["search over shapes, conformers and spins, with the learned potential OrbMol-v2, 2 runs (3 to 4 atoms): 9 to 15 s each on 4 vCPUs (AMD EPYC).", "PBE0-D3(BJ) relaxations and vibrations, in the DFT code, 3 runs (1 to 4 atoms): 4 to 540 s each on 4 vCPUs (AMD EPYC, Intel Xeon).", "single points in four functionals, with PBE0's charges and bond orders, in the DFT code, 3 runs (1 to 4 atoms): 7 to 106 s each on 4 vCPUs (AMD EPYC, Intel Xeon).", "PBE0 single points without and with spin–orbit coupling, in the DFT code, 3 runs (1 to 4 atoms): 3 to 30 s each on 4 vCPUs (AMD EPYC).", "CCSD(T) in a triple-zeta basis, and MP2 in a quadruple-zeta one, in the DFT code, 2 runs (3 to 4 atoms): 27 to 43 s each on 8 vCPUs (AMD EPYC).", "CCSD(T) in a triple-zeta basis, and MP2 in a quadruple-zeta one, in the DFT code (1 atoms): 2 s on 4 vCPUs (AMD EPYC).", "PBE0-D3(BJ) single points of the two unrelaxed fragments, in the DFT code (3 atoms): 7 s on 4 vCPUs (AMD EPYC)."]}